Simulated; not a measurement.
{"formula": "CsNpBr6", "space_group": "R-3m", "property": "electric field gradients and quadrupole couplings", "method": {"name": "r²SCAN+U (U = 1 eV on Np)", "program": "dft", "known_error": "In our tests on 74 crystals, none a known magnet or with a U, 83 quadrupole couplings lay typically 10% from the measured ones, but small ones can be far off, and in four salts with nearly degenerate d orbitals Fe's Mössbauer splittings were mostly 1.6 to 3 times too large."}, "notes": ["The gradients are for atoms at rest. Vzz is the tensor's principal value of largest size. A coupling is the size of eQVzz/h, for the isotope's tabulated quadrupole moment Q (Stone, IAEA, INDC(NDS)-0833, 2021).", "Spin–orbit coupling is left out, which can move the gradients at and beside Np. In our tests it moved some heavy elements' by next to nothing, and Bi's in Bi₂Se₃ by over half.", "The remaining notes are on the crystal's structure and ground state.", "The ground state's moments on neptunium are the spins alone, without the orbital moments that spin–orbit coupling brings. The real moments on neptunium, and their order, may be quite different, or they may vanish.", "r²SCAN+U can choose the wrong magnetic order, or give one to a crystal that really has none."], "caution": "The crystal's structure or ground state is in some doubt; see the notes after the results.", "values": {"sites": {"Cs": {"Vzz_1e21_V_per_m2": -1.34, "asymmetry": 0.44, "isotope": "133Cs", "quadrupole_coupling_size_MHz": 0.111, "highest_NQR_line_MHz": 0.023}, "Np": {"Vzz_1e21_V_per_m2": null}, "Br": {"Vzz_1e21_V_per_m2": 16.3, "asymmetry": 0.28, "Vzz_axis": "towards a neighbouring Np", "isotope": "79Br", "quadrupole_coupling_size_MHz": 122, "highest_NQR_line_MHz": 61.6}}}, "structure": {"cell": {"a": 10.635, "c": 9.604}, "sites": [["Cs", "3a", 0, 0, 0], ["Np", "3b", 0, 0, 0.5], ["Br", "18h", 0.1189, 0.8811, 0.6628]], "relaxed_in": "r²SCAN+U (U = 1 eV on Np)", "starting_structure": "a calculated one from the Open Quantum Materials Database"}, "ground_state": {"method": "r²SCAN+U", "program": "dft", "energy_above_hull_meV_per_atom": 68, "magnetic_order": "antiferromagnetic"}, "notes_on_the_results": {"notes": ["In 10²¹ V/m², Vzz comes out as +2.28 (asymmetry 0.76) at Np. That isn't given as a value, since the f shell may be partly filled, and this calculation can't be relied on for which of its orbitals are filled.", "By Löwdin's projections, Br's p orbital along the axis of Vzz holds 1.62 electrons, and the two across it 1.80 each on average. These counts move charge from anions to cations, so they compare only between sites with like neighbours, and to about 0.03 electron. In our tests an imbalance of under 0.2 electron followed the gradient poorly.", "The gradients are those of the magnetic state, whose order, uneven filling of the orbitals or slight distortion can give a site a gradient or an asymmetry that the structure's symmetry forbids. Where it makes a site's atoms differ, the largest is given. Vzz runs from +15.7 to +16.3 at Br. An NQR line leaves out the hyperfine field of that order, which would split it.", "The remaining notes are on the crystal's structure and ground state.", "An order of the f orbitals strains the crystal by up to 0.8% and shifts atoms by up to 0.02 Å, which is averaged out in the structure that is given.", "The electrons with a U may settle in several states, and this is the lowest that a search found in this cell."]}, "run_times": {"this_property": ["r²SCAN+U single point with electric field gradients (16 atoms, 72 k-points, spin-polarised): 22 s on 16 vCPUs (AMD EPYC).", "r²SCAN+U single point (16 atoms, 72 k-points, spin-polarised): 45 s on 16 vCPUs (AMD EPYC).", "Together these used 18 vCPU-minutes."]}}